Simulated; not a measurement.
{"reaction": "Pt(CO)3(NH3) → Pt(CO)3 + NH3", "what": "Loss of NH3 from amminetricarbonylplatinum as a neutral molecule, in the gas", "ligands": {"CO": "carbonyl", "NH3": "ammine"}, "about": "Each species is calculated as one uncharged molecule in vacuum, in its lowest form found, whatever its form in a real solid, liquid or vapour. Molecules are chosen to fill series, and some have never been made.", "series": ["Loss of L from Pt(CO)3L as a neutral molecule, in the gas"], "method": {"program": "The DFT code, in Gaussian basis sets, with all electrons and scalar relativity (X2C).", "structures": "Shapes, conformers and spins were searched with the learned potential OrbMol-v2. The lowest few of each spin were then relaxed in PBE0-D3(BJ), which also gave the harmonic vibrations. That used x2c-TZVPPall on C and H, and the energies' basis on other atoms.", "energies": "Single points on those structures, each with a search for lower electronic states, in x2c-TZVPPall (quadruple zeta from K on) with added diffuse functions, and with no counterpoise correction. Open shells are unrestricted, and so is a singlet where that lowers it. Each species has the spin that is lowest in ωB97M-V, which is the main method. ωB97M(2) is a double hybrid.", "CCSD(T)": "On restricted Hartree–Fock orbitals, in x2c-TZVPPall, plus MP2's change on going to x2c-QZVPPall with added diffuse functions. Hf to Hg instead have cc-pwCVTZ-PP and cc-pwCVQZ-PP, with core potentials. The valence is correlated, with any shells just under it, and the rest is frozen. It isn't extrapolated to a complete basis.", "thermal_terms": "An ideal gas at 1 bar, of rigid rotors with PBE0-D3(BJ)'s unscaled harmonic vibrations. The entropy of modes under about 100 cm⁻¹ is damped by Grimme's formula. Only one conformer counts, so entropies and free energies of floppy molecules are rough. All the methods share these terms, and the spin–orbit shift.", "charges_and_bond_orders": "Intrinsic charges and spin populations come from the DFT code's own form of intrinsic atomic orbitals, and bond orders are Wiberg–Mayer indices in similar orbitals.", "spin_orbit_coupling": "Its shift is that of self-consistent two-component PBE0, in a triple-zeta basis with spin–orbit core potentials on heavy atoms. A light degenerate radical has its first-order lowering instead, and a free F, Cl or Br atom has its hydride's shift plus that lowering (an atom's from the DFT code's built-in PBE atom)."}, "check_against_measurements": "This reaction counts as unchecked, as the check had too few cases like it. On 25 measured binding enthalpies of neutral ligands (mostly CO on transition metals, and amines and ethers on group 13), ωB97M-V is off by a mean of 13 kJ/mol (12%), and misses the marks that were set beforehand.", "check_of_the_search": "Of 139 random reactions that were searched again, with 2.5 times the effort and other random starts, 0 of 263 species and 2 of 32 saddles came out over 4 kJ/mol lower. The largest fall in a barrier was 41 kJ/mol (13%). The reaction enthalpies moved by a mean of 0.1 kJ/mol (0.04%). That leaves out 1 whose repeat hadn't ended.", "products_less_reactants": {"enthalpy_at_298_K_kJ_per_mol": {"ωB97M-V": 13.7, "PBE0-D3(BJ)": 19.3, "r²SCAN-D4": 25.5, "ωB97M(2)": 20.7, "CCSD(T)": 13.5}, "agreement": "The 5 values agree on its sign. They span 12 kJ/mol, or 88% of ωB97M-V's.", "its_parts_kJ_per_mol": {"ωB97M-V electronic energy": 20.4, "spin–orbit shift": 0.8, "PBE0-D3(BJ) zero-point energy": -8.4, "heating to 298 K": 0.9}, "PBE0-D3(BJ)_entropy_at_298_K_J_per_mol_K": 125, "ωB97M-V_Gibbs_energy_at_1_bar_kJ_per_mol": {"298 K": -23, "500 K": -51, "700 K": -78}, "D3(BJ)_dispersion's_part_of_PBE0's_value_kJ_per_mol": 8.2}, "the_broken_bond_in_PBE0-D3(BJ)": {"ligand": "NH3", "distances_Å": {"Pt–N": 2.488}, "bond_order": 0.12, "relaxed_force_constant_N_per_m": 27, "ligand's_intrinsic_charge_e": 0.1, "ligand's_Bader_charge_e": 0.13, "electronic_energy_to_part_the_unrelaxed_fragments_kJ_per_mol": 49, "their_relaxation_afterwards_kJ_per_mol": {"the rest": -22, "the ligand": 0}}, "ceilings_on_the_rate": {"method": "A rough ceiling, as no path was searched: the equilibrium constant, times the rate at which the two products would rejoin if every collision of hard spheres 5 Å across did so, and at most kT/h. A barrier to rejoining, a change of spin or the need to line up makes the real rate lower, perhaps by powers of ten. It's the forward rate alone, in the high-pressure limit, so a small molecule at a reactor's pressure can be far slower, and a surface far faster. The rates aren't checked against measurements, and an error of 10 kJ/mol changes one 8-fold at 300 °C. The methods share their entropies, whose error can be tenfold too, and isn't in the spread.", "200 °C": "In every method it's at the cap that kT/h sets, 10^13.0 per s, so the energies don't limit it.", "300 °C": "In every method it's at the cap that kT/h sets, 10^13.1 per s, so the energies don't limit it.", "400 °C": "In every method it's at the cap that kT/h sets, 10^13.1 per s, so the energies don't limit it."}, "species": [{"species": "Pt(CO)3(NH3)", "name": "amminetricarbonylplatinum", "formula": "C3H3NO3Pt", "spin": "singlet", "starts_relaxed": {"by the learned potential": 16, "by DFT, until clearly higher": 2}, "in_PBE0-D3(BJ)": {"bonds_to_the_centre": [{"ligand": "CO", "count": 3, "distances_Å": {"Pt–C": 1.914}, "bond_order": 0.81, "relaxed_force_constant_N_per_m": 250, "ligand's_intrinsic_charge_e": -0.26}, {"ligand": "NH3", "count": 1, "distances_Å": {"Pt–N": 2.488}, "bond_order": 0.12, "relaxed_force_constant_N_per_m": 27, "ligand's_intrinsic_charge_e": 0.1}], "angles_degrees": {"C–Pt–C": [116], "C–Pt–N": [102]}, "centre's_charge_e": {"intrinsic": 0.67, "Bader": 0.32}, "dipole_moment_D": 4.84, "highest_filled_level_eV": -6.97, "orbital_gap_eV": 5.21, "zero_point_energy_kJ_per_mol": 160.2, "entropy_at_298_K_J_per_mol_K": 437, "strongest_harmonic_infrared_bands_[cm⁻¹,km/mol]": [[386, 75], [450, 65], [1091, 111], [2099, 2646], [2160, 137]], "atoms_Å": "Pt 0.000 0.000 0.000; C -0.170 -0.381 -1.868; O -0.221 -0.506 -3.000; C -1.139 1.379 0.682; O -1.751 2.276 1.027; C 1.779 -0.044 0.706; O 2.858 0.026 1.066; N -1.003 -2.032 1.026; H -0.574 -2.868 0.654; H -1.995 -2.074 0.838; H -0.871 -2.028 2.028"}}, {"species": "Pt(CO)3", "name": "tricarbonylplatinum", "formula": "C3O3Pt", "spin": "singlet", "starts_relaxed": {"by the learned potential": 16, "by DFT, until clearly higher": 4}, "in_PBE0-D3(BJ)": {"bonds_to_the_centre": [{"ligand": "CO", "count": 3, "distances_Å": {"Pt–C": 1.922}, "bond_order": 0.76, "relaxed_force_constant_N_per_m": 251, "ligand's_intrinsic_charge_e": -0.17}], "angles_degrees": {"C–Pt–C": [120]}, "centre's_charge_e": {"intrinsic": 0.5, "Bader": 0.29}, "dipole_moment_D": 0.0, "highest_filled_level_eV": -7.8, "orbital_gap_eV": 4.86, "zero_point_energy_kJ_per_mol": 61.3, "entropy_at_298_K_J_per_mol_K": 369, "strongest_harmonic_infrared_bands_[cm⁻¹,km/mol]": [[377, 198], [469, 6], [523, 27], [2130, 2615]], "atoms_Å": "Pt 0.000 0.000 0.000; C 0.882 -1.120 -1.288; O 1.405 -1.782 -2.048; C 0.048 1.911 -0.196; O 0.077 3.040 -0.310; C -0.927 -0.791 1.485; O -1.476 -1.261 2.361"}}, {"species": "NH3", "name": "ammonia", "formula": "H3N", "smiles": "N", "spin": "singlet"}], "run_times": ["search over shapes, conformers and spins, with the learned potential OrbMol-v2, 3 runs (4 to 11 atoms): 11 to 32 s each on 4 vCPUs (AMD EPYC).", "PBE0-D3(BJ) relaxations and vibrations, in the DFT code (11 atoms): 483 s on 8 vCPUs (AMD EPYC).", "single points in four functionals, with PBE0's charges and bond orders, in the DFT code (11 atoms): 98 s on 8 vCPUs (AMD EPYC).", "PBE0-D3(BJ) relaxations and vibrations, in the DFT code, 2 runs (4 to 7 atoms): 7 to 726 s each on 4 vCPUs (AMD EPYC).", "single points in four functionals, with PBE0's charges and bond orders, in the DFT code, 2 runs (4 to 7 atoms): 15 to 111 s each on 4 vCPUs (AMD EPYC).", "PBE0 single points without and with spin–orbit coupling, in the DFT code, 3 runs (4 to 11 atoms): 3 to 19 s each on 4 vCPUs (AMD EPYC).", "CCSD(T) in a triple-zeta basis, and MP2 in a quadruple-zeta one, in the DFT code, 2 runs (7 to 11 atoms): 72 to 247 s each on 16 vCPUs (AMD EPYC).", "CCSD(T) in a triple-zeta basis, and MP2 in a quadruple-zeta one, in the DFT code (4 atoms): 3 s on 4 vCPUs (AMD EPYC).", "PBE0-D3(BJ) single points of the two unrelaxed fragments, in the DFT code (7 atoms): 11 s on 4 vCPUs (AMD EPYC)."]}